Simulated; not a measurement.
{"material": "amorphous Si₆₃Y₃₇ oxide", "nominal_atomic_percent": {"O": 64.48, "Si": 22.38, "Y": 13.14}, "how_its_cells_were_made": "The learned potential PET-MAD-S 1.6 cooled 6 melts of about 101 atoms (starting temperature 3700 to 4200 K) at 80 to 93 K/ps, with its pressure corrected to DFT's, to 45% of their starting temperature, and then to 300 K in a few ps. VASP, in r²SCAN+rVV10 without spin, then relaxed each glass's atoms and volume at 0 K. Springs kept the hot anions from pairing. So fast a quench leaves more disorder than a real glass has, and the composition may really crystallise or unmix.", "cells": 6, "density": {"method": "The volume that VASP's r²SCAN+rVV10 gave after the learned potential's quench.", "known_error": "It was 4% from the measured density (root mean square) in 45 oxide glasses and dense films.", "g_per_cm3": 3.45}, "thermal_conductivity": {"method": "Calculated by the harmonic theory of Allen and Feldman, in r²SCAN+rVV10 without spin, by our plane-wave PAW DFT code. That relaxed each cell's atoms again at its volume, to 0.003 eV/Å, and found its force constants by perturbation theory, at 500 eV and Γ. They were interpolated to 4×4×4 wavevectors, with the long-ranged forces of the Born charges. A mode's diffusivity sums its couplings to the others by the heat flux, and we gave that sum's delta function a Gaussian's standard deviation of 1.3 to 1.4 meV, which is four spacings of the lower half of the modes. The modes have Bose–Einstein statistics, and the structure is frozen at every temperature. Anharmonicity, the long free paths of sound waves, any electrons' heat and a film's interfaces are left out.", "known_error": "It usually reads low, and it failed its check on films. For about 55 bulk oxide glasses at room temperature, it gave a median 0.8 of the measured value, and 0.65 to 1.1 for eight in ten. About a quarter of those were measured as diffusivities, which we multiplied by our own heat capacities. For 19 oxide and nitride films the median was 0.8 too, but that range was 0.5 to 1.6, and it predicted the changes between one laboratory's films no better than assuming none. In–Zn and In–Ga–Zn oxides read 0.45 to 0.75, and no oxide of Hf or Zr could be checked. Other temperatures are nearly unchecked, and the cold values can be much lower still, as Si₃N₄'s was at 100 K.", "numerical_tests": "In tests on three to fourteen oxide cells each, other k-points, a higher cutoff or HSE06 moved the value at 300 K by under 2%. Twice the atoms moved Al₂O₃'s by 2%, and SiO₂'s by −1 ± 8%. VASP's force constants, with our own sum, agreed within 3% in two cells.", "cautions": ["Some of these results are doubtful; see the notes after them."], "at_300_k_w_per_m_k": 0.732, "its_standard_error_over_the_cells": 0.01, "by_cell_at_300_k_w_per_m_k": {"1": 0.712, "2": 0.698, "3": 0.728, "4": 0.725, "5": 0.765, "6": 0.763}, "thermal_diffusivity_at_300_k_mm2_per_s": 0.366, "by_temperature_w_per_m_k": {"100 K": 0.404, "150 K": 0.535, "200 K": 0.623, "250 K": 0.686, "300 K": 0.732, "400 K": 0.796, "500 K": 0.835, "600 K": 0.861}, "notes_on_the_results": {"cautions": ["In cells 4 and 6, some interpolated modes away from Γ are imaginary, and are left out."]}}, "minimum_thermal_conductivity": {"method": "Cahill and Pohl's formula, for comparison, with the speeds of sound from Voigt's averages of VASP's r²SCAN+rVV10 elastic constants. For those a learned potential proposed how the ions follow a strain.", "known_error": "For about 75 oxides and nitrides, the value at 300 K was a median 1.0 times the measured one, and 0.7 to 1.6 for eight in ten. Such cells' Young's moduli average about a fifth under the measured ones, so the speeds are probably a tenth low.", "longitudinal_and_transverse_speeds_km_per_s": [5.33, 2.96], "at_300_k_w_per_m_k": 0.97, "at_high_temperature_w_per_m_k": 1.1}, "thermodynamics": {"method": "Our harmonic sums over the same r²SCAN+rVV10 modes of our DFT code, at constant volume.", "known_error": "They weren't checked against measurements. They leave out anharmonicity, expansion, the glass transition and the configurational entropy.", "heat_capacity_j_per_g_k": {"100 K": 0.228, "150 K": 0.348, "200 K": 0.443, "250 K": 0.519, "300 K": 0.58, "400 K": 0.669, "500 K": 0.727, "600 K": 0.765}, "vibrational_entropy_at_300_k_j_per_k_and_mole_of_atoms": 16.7, "zero_point_energy_mev_per_atom": 89.2}, "vibrations": {"method": "Our sums over the same harmonic r²SCAN+rVV10 modes and Allen–Feldman diffusivities of our DFT code, with the cells pooled. A participation ratio is 1 where all atoms share a mode's energy equally.", "known_error": "They weren't checked against measurements. In four cells of various glasses, VASP's wavenumbers agreed within about 5 cm⁻¹ (root mean square). So small a cell describes the lowest band poorly, and overstates a localised mode's participation ratio.", "columns": ["per cent of the modes", "their mean diffusivity in mm²/s", "per cent of the conductivity at 300 K", "their mean participation ratio at Γ", "per cent of the infrared intensity at Γ, by the Born charges of every cell"], "by_wavenumber_per_cm": {"0 to 100": [7.0, 0.755, 21.9, 0.29, 0.6], "100 to 200": [15.6, 0.522, 32.3, 0.37, 3.3], "200 to 300": [14.6, 0.34, 18.4, 0.42, 6.7], "300 to 400": [12.3, 0.242, 9.9, 0.39, 7.0], "400 to 500": [12.2, 0.255, 8.9, 0.39, 11.2], "500 to 600": [8.6, 0.212, 4.5, 0.33, 6.3], "600 to 700": [3.7, 0.108, 0.8, 0.22, 2.9], "700 to 800": [4.1, 0.087, 0.6, 0.17, 4.0], "800 to 900": [4.7, 0.082, 0.4, 0.11, 12.2], "900 to 1000": [7.5, 0.175, 1.2, 0.18, 20.8], "1000 to 1100": [6.3, 0.207, 0.9, 0.16, 16.3], "1100 to 1200": [3.1, 0.246, 0.4, 0.1, 7.9], "1200 to 1300": [0.3, 0.119, 0.0, 0.04, 0.8]}}, "dielectric_response": {"method": "Perturbation theory in r²SCAN+rVV10 by our DFT code, on a shifted 2×2×2 mesh, with the ions' part from the harmonic modes at Γ. One soft mode can dominate that part in a cell, so these are medians over every cell.", "known_error": "These weren't themselves checked against measurements. In 356 oxide cells both constants were a median 2% above those of a method in VASP, whose static constant erred by about 25% against measured oxides. That one was 1.6 to 1.8 times too high for five of nine films with much La or Zr, and only 0.4 to 0.6 of the four highest measured constants, those of Nb₂O₅, SrTa₂O₆, LaLuO₃ and a bismuth borate.", "electronic_dielectric_constant": 2.81, "static_dielectric_constant": 8.98, "mean_born_charges_e": {"O": -1.87, "Si": 3.25, "Y": 3.62}}, "run_times": ["r²SCAN+rVV10 relaxation, perturbation theory with a field and Allen–Feldman sums in our DFT code, 6 runs (96 to 104 atoms): 405 to 717 s each on 16 vCPUs (AMD EPYC)."]}